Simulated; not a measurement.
{"formula": "C15H9F5N2O", "space_group": "P-1", "property": "electric field gradients and quadrupole couplings", "method": {"name": "r²SCAN+rVV10", "program": "dft", "known_error": "In our tests on 74 crystals, 83 quadrupole couplings of various elements lay typically 10% from the measured ones, and within 25% four times in five, though small ones can be far off."}, "notes": ["The gradients are for atoms at rest. Vzz is the tensor's principal value of largest size. A coupling is the size of eQVzz/h, for the isotope's tabulated quadrupole moment Q (Stone, IAEA, INDC(NDS)-0833, 2021). A site's number counts its element's sites in the structure's order.", "Our tests had no ²H, and no ¹⁴N in a molecule. Where water or a CH₃, NH₃ or NH₄ group turns, a measured coupling is an average, and can be far smaller.", "The remaining notes are on the crystal's structure and ground state.", "In a crystal of molecules, the gap in r²SCAN+rVV10 was typically 35 to 45% narrower than by G₀W₀ in our tests."], "values": {"sites": {"C1": {"Vzz_1e21_V_per_m2": 3.29, "asymmetry": 0.1}, "C2": {"Vzz_1e21_V_per_m2": 3.87, "asymmetry": 0.67}, "C3": {"Vzz_1e21_V_per_m2": 4.27, "asymmetry": 0.37}, "C4": {"Vzz_1e21_V_per_m2": 1.95, "asymmetry": 0.28}, "C5": {"Vzz_1e21_V_per_m2": 3.27, "asymmetry": 0.08}, "C6": {"Vzz_1e21_V_per_m2": 3.94, "asymmetry": 0.7}, "C7": {"Vzz_1e21_V_per_m2": 4.22, "asymmetry": 0.41}, "C8": {"Vzz_1e21_V_per_m2": 2.05, "asymmetry": 0.41}, "C9": {"Vzz_1e21_V_per_m2": 2.36, "asymmetry": 0.35}, "C10": {"Vzz_1e21_V_per_m2": 1.12, "asymmetry": 0.36}, "C11": {"Vzz_1e21_V_per_m2": 4.0, "asymmetry": 0.58}, "C12": {"Vzz_1e21_V_per_m2": -3.7, "asymmetry": 0.05}, "C13": {"Vzz_1e21_V_per_m2": 3.71, "asymmetry": 0.28}, "C14": {"Vzz_1e21_V_per_m2": 2.54, "asymmetry": 0.27}, "C15": {"Vzz_1e21_V_per_m2": 4.76, "asymmetry": 0.08}, "H1": {"Vzz_1e21_V_per_m2": 2.89, "asymmetry": 0.04, "isotope": "2H", "quadrupole_coupling_size_MHz": 0.2, "highest_NQR_line_MHz": 0.152}, "H2": {"Vzz_1e21_V_per_m2": 2.93, "asymmetry": 0.09, "isotope": "2H", "quadrupole_coupling_size_MHz": 0.202, "highest_NQR_line_MHz": 0.156}, "H3": {"Vzz_1e21_V_per_m2": 2.84, "asymmetry": 0.07, "isotope": "2H", "quadrupole_coupling_size_MHz": 0.196, "highest_NQR_line_MHz": 0.15}, "H4": {"Vzz_1e21_V_per_m2": 2.81, "asymmetry": 0.08, "isotope": "2H", "quadrupole_coupling_size_MHz": 0.194, "highest_NQR_line_MHz": 0.149}, "H5": {"Vzz_1e21_V_per_m2": 2.71, "asymmetry": 0.08, "isotope": "2H", "quadrupole_coupling_size_MHz": 0.187, "highest_NQR_line_MHz": 0.144}, "H6": {"Vzz_1e21_V_per_m2": 2.8, "asymmetry": 0.09, "isotope": "2H", "quadrupole_coupling_size_MHz": 0.194, "highest_NQR_line_MHz": 0.149}, "H7": {"Vzz_1e21_V_per_m2": 2.68, "asymmetry": 0.04, "isotope": "2H", "quadrupole_coupling_size_MHz": 0.185, "highest_NQR_line_MHz": 0.141}, "H8": {"Vzz_1e21_V_per_m2": 2.66, "asymmetry": 0.06, "isotope": "2H", "quadrupole_coupling_size_MHz": 0.184, "highest_NQR_line_MHz": 0.141}, "H9": {"Vzz_1e21_V_per_m2": 2.63, "asymmetry": 0.09, "isotope": "2H", "quadrupole_coupling_size_MHz": 0.182, "highest_NQR_line_MHz": 0.141}, "O": {"Vzz_1e21_V_per_m2": 16.8, "asymmetry": 0.62, "isotope": "17O", "quadrupole_coupling_size_MHz": 10.4, "highest_NQR_line_MHz": 2.94}, "N1": {"Vzz_1e21_V_per_m2": -9.54, "asymmetry": 0.25, "Vzz_axis": "at 41° to its shortest bond (to C)", "isotope": "14N", "quadrupole_coupling_size_MHz": 4.72, "highest_NQR_line_MHz": 3.83}, "N2": {"Vzz_1e21_V_per_m2": -10.6, "asymmetry": 0.02, "Vzz_axis": "at 42° to its shortest bond (to C)", "isotope": "14N", "quadrupole_coupling_size_MHz": 5.24, "highest_NQR_line_MHz": 3.95}, "F1": {"Vzz_1e21_V_per_m2": 28.6, "asymmetry": 0.22}, "F2": {"Vzz_1e21_V_per_m2": 29.1, "asymmetry": 0.13}, "F3": {"Vzz_1e21_V_per_m2": 28.6, "asymmetry": 0.15}, "F4": {"Vzz_1e21_V_per_m2": 29.2, "asymmetry": 0.11}, "F5": {"Vzz_1e21_V_per_m2": 28.9, "asymmetry": 0.15}}}, "structure": {"cell": {"a": 6.752, "b": 8.872, "c": 10.58, "alpha": 99.31, "beta": 90.76, "gamma": 97.96}, "sites": [["C", "2i", 0.0104, 0.302, 0.4675], ["C", "2i", 0.0373, 0.5651, 0.1978], ["C", "2i", 0.0649, 0.7334, 0.9292], ["C", "2i", 0.0815, 0.9776, 0.6989], ["C", "2i", 0.1008, 0.0577, 0.369], ["C", "2i", 0.1191, 0.3127, 0.1345], ["C", "2i", 0.1478, 0.479, 0.865], ["C", "2i", 0.1504, 0.1976, 0.4525], ["C", "2i", 0.1704, 0.7306, 0.5993], ["C", "2i", 0.1761, 0.4621, 0.2023], ["C", "2i", 0.2008, 0.6294, 0.9278], ["C", "2i", 0.2174, 0.8712, 0.6834], ["C", "2i", 0.3387, 0.2313, 0.5239], ["C", "2i", 0.3667, 0.4981, 0.2727], ["C", "2i", 0.4614, 0.0393, 0.8236], ["H", "2i", 0.0477, 0.4084, 0.5345], ["H", "2i", 0.1173, 0.0868, 0.7622], ["H", "2i", 0.2056, 0.9746, 0.3582], ["H", "2i", 0.2779, 0.6496, 0.5881], ["H", "2i", 0.3602, 0.0617, 0.902], ["H", "2i", 0.3912, 0.9681, 0.1379], ["H", "2i", 0.4398, 0.1441, 0.5125], ["H", "2i", 0.4582, 0.4052, 0.2686], ["H", "2i", 0.4717, 0.1322, 0.7664], ["O", "2i", 0.3977, 0.8928, 0.7455], ["N", "2i", 0.3907, 0.3613, 0.5996], ["N", "2i", 0.4255, 0.6318, 0.3401], ["F", "2i", 0.0814, 0.7128, 0.2504], ["F", "2i", 0.111, 0.8766, 0.9931], ["F", "2i", 0.2455, 0.2092, 0.1288], ["F", "2i", 0.2709, 0.3752, 0.8716], ["F", "2i", 0.3767, 0.6715, 0.9902]], "relaxed_in": "r²SCAN+rVV10", "starting_structure": "a measured one from the Crystallography Open Database"}, "ground_state": {"method": "r²SCAN+rVV10", "program": "dft", "energy_above_hull_meV_per_atom": 407, "magnetic_order": "none"}, "notes_on_the_results": {"notes": ["By Löwdin's projections, N1's p orbital along the axis of Vzz holds 1.55 electrons, and the two across it 1.10 each on average; N2's p orbital along the axis of Vzz holds 1.56 electrons, and the two across it 1.08 each on average. These counts move charge from anions to cations, so they compare only between sites with like neighbours, and to about 0.03 electron. In our tests such counts followed large changes of a gradient, but not always those of about 10%.", "The remaining notes are on the crystal's structure and ground state.", "Its volume ends 7% smaller than in the measured structure from which it began. The calculation leaves out thermal and zero-point expansion."]}, "run_times": {"this_property": ["r²SCAN+rVV10 single point with electric field gradients (64 atoms, 72 k-points): 32 s on 16 vCPUs (Intel Xeon).", "r²SCAN+rVV10 single point (64 atoms, 72 k-points): 39 s on 16 vCPUs (AMD EPYC).", "Together these used 19 vCPU-minutes."]}}